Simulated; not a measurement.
{"formula": "Na17Al5O16", "space_group": "Cm", "property": "band gap under pressure", "method": {"name": "r²SCAN, from cells of slightly less and more volume with the shape and atoms relaxed, at 0 K", "program": "dft", "known_error": "In our tests of r²SCAN on nine mostly stiff crystals without moments, the gap's dE/d ln V was on average 1.0 eV from the measured one and its dE/dP 7 meV per GPa, though a soft crystal's error per GPa can be many times that."}, "notes": ["The remaining notes are on the crystal's structure and ground state.", "The gap in r²SCAN is typically 20 to 30% too narrow, by our tests."], "structure": {"cell": {"a": 5.938, "b": 32.829, "c": 5.947, "beta": 119.69}, "sites": [["Na", "2a", 0, 0, 0], ["Na", "4b", 0.0003, 0.0886, 0.2969], ["Na", "4b", 0.0041, 0.1762, 0.0231], ["Na", "4b", 0.035, 0.454, 0.4115], ["Na", "4b", 0.0352, 0.3622, 0.4347], ["Na", "4b", 0.0595, 0.2704, 0.4362], ["Na", "4b", 0.4478, 0.2245, 0.8621], ["Na", "4b", 0.4634, 0.0458, 0.8764], ["Na", "4b", 0.4625, 0.1369, 0.903], ["Al", "2a", 0.9991, 0, 0.4843], ["Al", "4b", 0.4985, 0.4098, 0.8148], ["Al", "4b", 0.4982, 0.3197, 0.4958], ["O", "2a", 0.2853, 0, 0.47], ["O", "2a", 0.7143, 0, 0.1852], ["O", "4b", 0.0059, 0.2165, 0.7182], ["O", "4b", 0.2108, 0.3143, 0.1977], ["O", "4b", 0.2139, 0.4069, 0.8313], ["O", "4b", 0.2803, 0.1855, 0.4718], ["O", "4b", 0.2831, 0.093, 0.1139], ["O", "4b", 0.4987, 0.4566, 0.6628], ["O", "4b", 0.4994, 0.3702, 0.6134]], "relaxed_in": "r²SCAN", "starting_structure": "a calculated one from the Materials Project"}, "values": {"gap_slope_with_pressure_meV_per_GPa": 51.0, "gap_slope_with_log_volume_eV": -3.39, "least_direct_gap_slope_with_log_volume_eV": -3.45, "hydrostatic_bulk_modulus_GPa": 66.4}, "ground_state": {"method": "r²SCAN", "program": "dft", "energy_above_hull_meV_per_atom": 0, "band_gap_eV": 3.17, "magnetic_order": "none"}, "notes_on_the_results": {"notes": ["With 2% less and more volume (steps of 0.02 in ln V), and the shape and atoms relaxed, the pressure changes by +1.38 and −1.27 GPa, which is a bulk modulus of 66.4 GPa. Each 1% of volume changes a by 0.37%, b by 0.30% and c by 0.34%, and the angles too.", "The r²SCAN gap changes by +67 meV when squeezed and by −68 meV when stretched, so dE/d ln V is −3.39 eV and dE/dP is 51.0 meV per GPa.", "The least direct gap changes by +68 meV when squeezed and by −70 meV when stretched, so its dE/d ln V is −3.45 eV and its dE/dP is 52.0 meV per GPa."]}, "run_times": {"this_property": ["r²SCAN relaxation in a fixed cell, 7 runs (38 atoms, 120 k-points): from 70 s (2 steps) to 2.5 min (5 steps) on 16 vCPUs (AMD EPYC), summing to 12 min.", "r²SCAN single point with band energies, 3 runs (38 atoms, bands at 36 k-points): from 19 s (20 k-points) to 22 s (30 k-points) on 16 vCPUs (AMD EPYC), summing to 62 s.", "Together these used 3.5 vCPU-hours."]}}